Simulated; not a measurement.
{"formula": "NbRh3Sn2", "space_group": "Imma", "property": "optical response and colour of a metal", "method": {"name": "r²SCAN", "program": "dft", "known_error": "In our tests on 21 metals, its reflectance near 633 nm missed the measured one by 4 percentage points in the median, but by 19 to 28 in copper, TiN and AuAl₂, and in an earlier test by 38 in VN."}, "notes": ["The spectrum is that of independent particles, without local fields or spin–orbit coupling. The free electrons' damping isn't calculated, but taken as 0.1 eV. The transitions between bands are smeared by 0.1 eV, and their lifetimes, which would smooth peaks and dips, are left out.", "A reflectance is a flat surface's at normal incidence, and the colour is that of its mirror reflection in daylight. They and ε are means over polarisations. The film is free-standing and has that mean ε, and the sunlight is AM1.5G. The sphere is far smaller than the wavelength, and a value for a range is a mean over photon energy.", "The lowest plasmon is taken as the first energy at which ε₁ rises through zero with an ε₂ under 2, or under 5 if that zero is sharp. The strongest peak of energy loss can lie far higher. Over 8 eV ε₁ often grazes zero, so the plasmon can be many eV wide, and another zero could have counted. Its energy hasn't been tested against measurement."], "values": {"unscreened_plasma_energy_of_free_electrons_eV": 3.06, "least_unscreened_plasma_energy_over_polarisations_eV": 1.78, "polarisation_of_plasmon_and_onset": "along b", "lowest_plasmon_eV": 17.47, "interband_onset_eV": null, "reflectance_percent": {"450 nm": 53, "550 nm": 53, "633 nm": 53, "650 nm": 53}, "permittivity_at_633_nm": {"ε1": 6.5, "ε2": 24}, "interband_ε2": {"0.5 eV": 57, "0.75 eV": 57, "1 eV": 44, "1.25 eV": 31, "1.5 eV": 25, "2 eV": 24, "3 eV": 19, "5 eV": 9.8}, "colour_CIELAB": {"L*": 78, "a*": 1, "b*": 0, "C*": 1}, "sunlight_absorbed_by_an_opaque_piece_percent": 43, "daylight_through_a_10_nm_film_percent": 19, "width_of_hyperbolic_range_eV": 0.0, "absorption_of_a_small_sphere_in_water_um2_per_um3": {"400 to 700 nm": 11, "700 to 1350 nm": 4.6}, "mean_interband_ε2_from_800_to_2500_nm": 42}, "structure": {"cell": {"a": 4.236, "b": 7.223, "c": 12.888}, "sites": [["Nb", "4e", 0, 0.25, 0.1837], ["Rh", "4a", 0, 0, 0], ["Rh", "8h", 0, 0.0236, 0.671], ["Sn", "4e", 0, 0.25, 0.4744], ["Sn", "4e", 0, 0.25, 0.8424]], "relaxed_in": "r²SCAN", "starting_structure": "a calculated one from the Alexandria database"}, "ground_state": {"method": "r²SCAN", "program": "dft", "energy_above_hull_meV_per_atom": 121, "magnetic_order": "none"}, "notes_on_the_results": {"notes": ["The free electrons' plasma energy is 3.06 eV (3.2 along a, 3.8 along b and 1.8 along c). The plasmon is given for light polarised along b, where the crystal conducts best. That polarisation's ε₁ first rises through zero at 0.44 eV, but with an ε₂ of 76 that is too damped to count as a plasmon. The lowest zero that is sharp, or has little loss, is the plasmon at 17.47 eV.", "Up to 8 eV, the mean ε₂ of the transitions between bands has a local peak of 59 at 0.6 eV. For light polarised along b, the ε₂ of the transitions between bands is already over 1 at 0.3 eV, the lowest energy that is looked at, so no onset is given. A clear window, in which it stays under 1 just above the plasmon, is looked for only where the plasmon lies under 5 eV.", "At 633 nm, depending on the polarisation, it reflects 50% along a, 55% along b and 55% along c, a contrast of 5 points.", "The absorption of a small sphere of it in water has no strong, clear peak between 0.5 and 5 eV, but rises to 49 μm² per μm³ by 5 eV. The sphere's plasmon needs ε₁ near −3.5 and a small ε₂.", "From 0.56 eV to 1.40 eV, ε₁ is negative for one polarisation and positive for another, and that is the widest of several such stretches. But to count as hyperbolic it has to be larger in size than ε₂ in both, and no such range is 0.05 eV wide. Within that stretch it comes nearest at 1.08 eV, where ε is 3.8 + 45i along a, −6.0 + 39i along b and 6.2 + 39i along c."]}, "run_times": {"this_property": ["r²SCAN single point with independent-particle optics (12 atoms, 288 k-points, 144-point k-mesh for the optics, 192 bands, k·p interpolation between the k-points): 3.4 min on 4 vCPUs (Intel Xeon)."]}}